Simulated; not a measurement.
{"formula": "Mg9InSn2", "space_group": "P4/mmm", "property": "plasma frequency and Fermi velocity", "method": {"name": "r²SCAN", "program": "The DFT code and BoltzTraP2 26.3.1", "known_error": "In our tests on 28 metals, its plasma frequencies missed the measured ones by 13% in the median and were mostly too high, most of all in the magnets Fe and FeSn, at 1.7 and 2.6 times the measured."}, "notes": ["BoltzTraP2 interpolated the bands from 3641 irreducible k-points. The sums over the Fermi surface are at 300 K, without spin–orbit coupling. The plasma frequency is Drude's, unscreened. All electrons are taken to have one mean free path λ, which isn't calculated. Correlations that make electrons heavier are left out."], "structure": {"cell": {"a": 4.458, "c": 13.364}, "sites": [["Mg", "1a", 0, 0, 0], ["Mg", "2e", 0, 0.5, 0.5], ["Mg", "2g", 0, 0, 0.3333], ["Mg", "4i", 0, 0.5, 0.166], ["In", "1c", 0.5, 0.5, 0], ["Sn", "2h", 0.5, 0.5, 0.3331]], "relaxed_in": "r²SCAN", "starting_structure": "a calculated one from the Alexandria database"}, "values": {"plasma_frequency_eV": 6.43, "rms_fermi_velocity_1e5_m_per_s": 10.2, "resistivity_times_mean_free_path_1e-16_ohm_m2": 12.7, "lowest_plasma_frequency_eV": 6.09, "highest_plasma_frequency_eV": 6.6, "resistivity_times_mean_free_path_along_best_axis_1e-16_ohm_m2": 12.1, "resistivity_times_mean_free_path_along_worst_axis_1e-16_ohm_m2": 14.1}, "ground_state": {"method": "r²SCAN", "program": "dft", "energy_above_hull_meV_per_atom": 38, "magnetic_order": "none"}, "notes_on_the_results": {"notes": ["The plasma frequency is 6.60 eV in the ab plane and 6.09 along c, with a root mean square of 6.43. On their own k-mesh, these sums have 0.34 states per eV and atom at the Fermi level.", "The resistivity times λ is 12.1 × 10⁻¹⁶ Ω m² in the ab plane and 14.1 along c, with a harmonic mean of 12.7."]}, "run_times": {"this_property": ["r²SCAN single point with band energies, 12 runs (12 atoms, 243 k-points): from 6 s (bands at 44 k-points) to 47 s (bands at 1,821 k-points) on 16 vCPUs (AMD EPYC), summing to 4.3 min.", "BoltzTraP2, band interpolation and Boltzmann transport, 5 runs (12 atoms): from 11 s (10 bands, 44 irreducible k-points) to 32 s (10 bands, 1,320 irreducible k-points) on 4 vCPUs, summing to 98 s.", "BoltzTraP2, band interpolation and Boltzmann transport (12 atoms, 10 bands, 3,641 irreducible k-points): 71 s on 32 vCPUs (Intel Xeon).", "Together these used 1.9 vCPU-hours."]}}